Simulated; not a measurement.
{"material": "amorphous Hf₀.₆Mg₀.₄O₁.₆ on monolayer MoTe₂", "family": "amorphous insulators on monolayer channels", "design": {"channel": "MoTe2", "host": "Hf", "guest": "Mg", "share": 0.4, "nitrogen": 0}, "what": "one cell of amorphous Hf₀.₆Mg₀.₄O₁.₆", "formula": "Hf24Mg16O64", "method": "Quenched from the melt with the learned potential PET-MAD, which also gave the vibrations, and relaxed with its cell in r²SCAN (our DFT code). The gap with vibrations is from one snapshot, so its difference from the gap at rest is noisy. A gap is at Γ. It passes over one filled level for every 20 anions, and up to as many empty ones that are spread over fewer than ten atoms. The optical permittivity is from r²SCAN in VASP.", "check_against_measurements": {"summary": "This method failed its check, against 20 barriers for holes by photoemission on MoS₂ and WS₂ of one or more layers. A change of insulator was 1.31 eV off (root mean square), where 0.5 was allowed and predicting no change gives 1.28. The values were 1.0 eV off, and the worst, one each of TiO₂ and ZnO, 2.5 eV. Three changes of channel on silica were 0.95 eV off, against 0.57. Six conduction edges by internal photoemission were from 0.4 eV too low to 1.4 eV too high. These figures are from before hydrogen was tethered to the anions in the melt. The channel's gap, which the barrier for electrons subtracts, is unchecked, as are the density, the permittivity and the bonds.", "properties": {}}, "caveats": ["By our own rule, a cell is partly crystallised if its cations' strongest Bragg peak is over half a perfect crystal's. Glassy ones have 0.15 to 0.4 of it, and some lie between.", "The hybrid's gaps of these glasses can miss those of real films by about 2 eV either way. Silica's is 9.9 eV against a measured 8.9 (Afanas'ev and Stesmans, 2000)."], "quench_ps": 14.4, "partly_crystallised": false, "density_g_cm3": 7.555, "optical_permittivity_zz": 3.835, "gap_ev": {"r2scan": 4.725, "hse06": 5.747, "dielectric_dependent_pbe0": 6.591, "dielectric_dependent_pbe0_with_vibrations": 6.413}, "cations": {"Hf": {"anions_around": 6.375, "median_bond_angstrom": 2.108}, "Mg": {"anions_around": 5.375, "median_bond_angstrom": 2.086}}, "largest_force_left_ev_angstrom": 0.048, "structure_from_learned_potential": {"lattice_angstrom": [[10.794, 0.0, 0.0], [0.0, 10.794, 0.0], [0.0, 0.0, 10.794]], "sites_fractional": [["Hf", 0.9606, 0.6779, 0.3187], ["Hf", 0.4163, 0.6403, 0.2945], ["O", 0.4441, 0.5179, 0.6374], ["Mg", 0.2296, 0.8726, 0.326], ["O", 0.3098, 0.0406, 0.0763], ["O", 0.8608, 0.3241, 0.6262], ["O", 0.1145, 0.8139, 0.9558], ["Mg", 0.716, 0.7953, 0.1733], ["O", 0.3782, 0.4621, 0.3672], ["Mg", 0.4567, 0.43, 0.7981], ["Hf", 0.4903, 0.0901, 0.4226], ["O", 0.2831, 0.3091, 0.1764], ["Mg", 0.7011, 0.6389, 0.8598], ["Mg", 0.7029, 0.2853, 0.5075], ["Hf", 0.3879, 0.3719, 0.531], ["Hf", 0.3517, 0.2139, 0.0314], ["O", 0.07, 0.2765, 0.3566], ["O", 0.2946, 0.6115, 0.9265], ["O", 0.0739, 0.7859, 0.2136], ["O", 0.5317, 0.7274, 0.1398], ["O", 0.406, 0.9697, 0.3038], ["Hf", 0.6475, 0.3226, 0.9932], ["Hf", 0.1925, 0.2154, 0.7695], ["O", 0.3804, 0.8575, 0.9331], ["Mg", 0.2072, 0.4029, 0.3265], ["O", 0.7586, 0.8394, 0.5608], ["O", 0.8547, 0.8465, 0.2991], ["Mg", 0.207, 0.9713, 0.9346], ["Mg", 0.6301, 0.8913, 0.6851], ["O", 0.7564, 0.1548, 0.028], ["O", 0.3447, 0.1187, 0.848], ["O", 0.7254, 0.8169, 0.84], ["O", 0.7387, 0.5879, 0.6843], ["O", 0.819, 0.6168, 0.195], ["Hf", 0.9765, 0.9573, 0.1763], ["O", 0.8837, 0.6004, 0.8966], ["Hf", 0.0043, 0.3926, 0.506], ["Mg", 0.1751, 0.6203, 0.5227], ["O", 0.2038, 0.4324, 0.5274], ["O", 0.9693, 0.8044, 0.7258], ["O", 0.0891, 0.2256, 0.5935], ["O", 0.321, 0.2039, 0.4329], ["Mg", 0.9395, 0.7783, 0.9037], ["Hf", 0.1046, 0.892, 0.6352], ["O", 0.765, 0.1145, 0.5574], ["O", 0.6427, 0.9952, 0.3591], ["O", 0.8234, 0.3603, 0.9147], ["Hf", 0.1865, 0.6915, 0.07], ["O", 0.4519, 0.3907, 0.9784], ["O", 0.9872, 0.018, 0.5347], ["O", 0.3444, 0.3043, 0.7068], ["O", 0.5737, 0.6709, 0.393], ["O", 0.6691, 0.5163, 0.9975], ["Hf", 0.7279, 0.9749, 0.9367], ["O", 0.0572, 0.5586, 0.0868], ["Hf", 0.9329, 0.1995, 0.9638], ["Hf", 0.4362, 0.9094, 0.1215], ["O", 0.3056, 0.7192, 0.4244], ["O", 0.2435, 0.7644, 0.6712], ["O", 0.7615, 0.3721, 0.1672], ["Hf", 0.479, 0.5658, 0.0375], ["O", 0.0377, 0.0626, 0.0341], ["O", 0.8599, 0.0679, 0.8263], ["Hf", 0.8808, 0.6932, 0.6045], ["O", 0.8426, 0.3691, 0.3926], ["O", 0.4822, 0.0006, 0.591], ["O", 0.8201, 0.617, 0.4369], ["O", 0.0109, 0.2578, 0.8064], ["O", 0.5172, 0.6142, 0.8552], ["Hf", 0.3746, 0.7289, 0.8067], ["Mg", 0.1592, 0.4047, 0.0692], ["Hf", 0.8748, 0.4928, 0.0518], ["Mg", 0.3755, 0.8461, 0.5472], ["O", 0.5841, 0.2277, 0.3353], ["O", 0.5995, 0.0235, 0.811], ["O", 0.8625, 0.0887, 0.2647], ["O", 0.5259, 0.2364, 0.5669], ["O", 0.2087, 0.2977, 0.935], ["O", 0.0323, 0.7541, 0.4909], ["O", 0.3164, 0.5563, 0.1499], ["O", 0.6205, 0.953, 0.098], ["O", 0.0662, 0.5308, 0.366], ["Hf", 0.4924, 0.1479, 0.731], ["Hf", 0.7137, 0.4938, 0.3159], ["Hf", 0.591, 0.61, 0.5673], ["Mg", 0.4636, 0.3377, 0.2464], ["O", 0.2303, 0.9579, 0.504], ["O", 0.55, 0.496, 0.2107], ["O", 0.5282, 0.2113, 0.1017], ["O", 0.9885, 0.3296, 0.0933], ["O", 0.5018, 0.761, 0.655], ["O", 0.9922, 0.5375, 0.6306], ["Hf", 0.916, 0.1476, 0.6661], ["Hf", 0.8043, 0.9733, 0.4355], ["O", 0.1365, 0.029, 0.7603], ["O", 0.5864, 0.2874, 0.8161], ["Hf", 0.1501, 0.1225, 0.4346], ["Mg", 0.9115, 0.2708, 0.2541], ["Mg", 0.6704, 0.1149, 0.2018], ["Mg", 0.8788, 0.4524, 0.7613], ["O", 0.309, 0.7852, 0.1848], ["O", 0.1159, 0.0154, 0.29], ["O", 0.8541, 0.8709, 0.0477], ["O", 0.6185, 0.4467, 0.476]]}, "structure_after_r2scan": {"lattice_angstrom": [[10.612, -0.028, -0.085], [-0.028, 10.768, -0.108], [-0.085, -0.108, 10.958]], "sites_fractional": [["Hf", 0.9628, 0.6787, 0.3208], ["Hf", 0.4155, 0.6378, 0.2921], ["O", 0.4463, 0.5204, 0.6376], ["Mg", 0.2335, 0.8742, 0.327], ["O", 0.3071, 0.0407, 0.0712], ["O", 0.8596, 0.3237, 0.624], ["O", 0.1095, 0.8148, 0.9566], ["Mg", 0.7161, 0.7954, 0.1719], ["O", 0.3766, 0.4626, 0.3656], ["Mg", 0.4614, 0.4296, 0.7957], ["Hf", 0.4924, 0.0888, 0.4234], ["O", 0.2833, 0.3072, 0.1757], ["Mg", 0.7018, 0.6371, 0.8582], ["Mg", 0.7038, 0.2857, 0.5049], ["Hf", 0.3945, 0.3741, 0.5282], ["Hf", 0.351, 0.2136, 0.0302], ["O", 0.0678, 0.2732, 0.3596], ["O", 0.292, 0.6129, 0.9262], ["O", 0.0729, 0.7855, 0.2144], ["O", 0.5327, 0.7268, 0.1393], ["O", 0.4022, 0.9762, 0.2992], ["Hf", 0.6475, 0.3226, 0.9952], ["Hf", 0.1938, 0.2198, 0.7691], ["O", 0.3822, 0.8553, 0.9346], ["Mg", 0.205, 0.3966, 0.3278], ["O", 0.7557, 0.8339, 0.5604], ["O", 0.8551, 0.8464, 0.3011], ["Mg", 0.192, 0.9756, 0.9365], ["Mg", 0.6338, 0.8911, 0.6881], ["O", 0.7605, 0.1558, 0.0285], ["O", 0.3474, 0.1242, 0.8464], ["O", 0.7311, 0.8169, 0.8401], ["O", 0.7388, 0.5881, 0.6831], ["O", 0.8181, 0.6157, 0.1989], ["Hf", 0.9744, 0.9596, 0.1782], ["O", 0.8847, 0.5978, 0.8975], ["Hf", 0.004, 0.3909, 0.5071], ["Mg", 0.1795, 0.6196, 0.5212], ["O", 0.2058, 0.4315, 0.5258], ["O", 0.9713, 0.8041, 0.7252], ["O", 0.0888, 0.2249, 0.594], ["O", 0.3221, 0.2055, 0.4304], ["Mg", 0.9327, 0.7795, 0.8999], ["Hf", 0.1038, 0.8931, 0.6339], ["O", 0.7604, 0.1112, 0.559], ["O", 0.6416, 0.991, 0.3568], ["O", 0.8242, 0.3599, 0.9174], ["Hf", 0.1837, 0.6952, 0.0688], ["O", 0.4507, 0.3886, 0.9742], ["O", 0.9841, 0.0155, 0.5353], ["O", 0.3461, 0.3049, 0.7016], ["O", 0.5764, 0.6676, 0.3897], ["O", 0.6692, 0.5177, 0.9992], ["Hf", 0.7277, 0.9777, 0.9385], ["O", 0.0561, 0.5615, 0.0868], ["Hf", 0.9378, 0.2031, 0.9625], ["Hf", 0.4337, 0.9105, 0.12], ["O", 0.3089, 0.7205, 0.4235], ["O", 0.2445, 0.7661, 0.6709], ["O", 0.7612, 0.3725, 0.1662], ["Hf", 0.4771, 0.5658, 0.0358], ["O", 0.0361, 0.0621, 0.036], ["O", 0.8593, 0.0701, 0.8263], ["Hf", 0.8837, 0.6886, 0.6052], ["O", 0.84, 0.3679, 0.3919], ["O", 0.4864, 0.9996, 0.5892], ["O", 0.8211, 0.6149, 0.4382], ["O", 0.0083, 0.2653, 0.8039], ["O", 0.5165, 0.6118, 0.8561], ["Hf", 0.374, 0.7275, 0.8081], ["Mg", 0.1665, 0.4118, 0.0716], ["Hf", 0.8744, 0.4949, 0.0535], ["Mg", 0.3763, 0.8457, 0.5523], ["O", 0.5852, 0.2264, 0.3371], ["O", 0.5967, 0.0219, 0.8138], ["O", 0.8611, 0.0893, 0.2631], ["O", 0.5288, 0.2362, 0.5677], ["O", 0.2044, 0.2976, 0.9365], ["O", 0.0338, 0.7539, 0.4925], ["O", 0.3116, 0.5545, 0.1454], ["O", 0.619, 0.956, 0.0969], ["O", 0.0661, 0.5294, 0.3655], ["Hf", 0.4947, 0.1483, 0.7289], ["Hf", 0.7115, 0.4937, 0.3161], ["Hf", 0.5923, 0.6137, 0.5643], ["Mg", 0.463, 0.3344, 0.2475], ["O", 0.2322, 0.9593, 0.5068], ["O", 0.5467, 0.4933, 0.2081], ["O", 0.5294, 0.2127, 0.1025], ["O", 0.9915, 0.3319, 0.0953], ["O", 0.5035, 0.7603, 0.6586], ["O", 0.9968, 0.5365, 0.632], ["Hf", 0.9146, 0.147, 0.6673], ["Hf", 0.8017, 0.9665, 0.4396], ["O", 0.1304, 0.0341, 0.7599], ["O", 0.5906, 0.2867, 0.8162], ["Hf", 0.1511, 0.1225, 0.4367], ["Mg", 0.9107, 0.2719, 0.2519], ["Mg", 0.6713, 0.1149, 0.2033], ["Mg", 0.8871, 0.447, 0.7651], ["O", 0.3094, 0.7848, 0.1854], ["O", 0.1165, 0.0149, 0.2929], ["O", 0.8513, 0.8695, 0.0501], ["O", 0.612, 0.4461, 0.4744]]}, "run_times": ["r²SCAN and HSE06 on the channel in our DFT code, 2 runs (3 to 12 atoms): 17 to 235 s each on 16 vCPUs (AMD EPYC, Intel Xeon).", "melt, quench and vibrations of the glass with PET-MAD, 6 runs (104 atoms): 1,534 to 2,556 s each on 4 vCPUs (AMD EPYC).", "r²SCAN relaxation of the glass in our DFT code, 6 runs (104 atoms): 89 to 651 s each on 16 vCPUs (AMD EPYC, Intel Xeon).", "levels of the glass in our DFT code, once with HSE06 and twice with dielectric-dependent PBE0, 6 runs (104 atoms): 507 to 1,567 s each on 16 vCPUs (AMD EPYC, Intel Xeon).", "melt and quench of the film with PET-MAD, 16 runs (160 atoms): 1,097 to 3,594 s each on 4 vCPUs (AMD EPYC, Intel Xeon).", "relaxation of the sheet on the film with PET-MAD and D3, 16 runs (196 atoms): 483 to 743 s each on 4 vCPUs (AMD EPYC).", "r²SCAN+rVV10 relaxation of the stack in our DFT code, 16 runs (196 atoms): 129 to 332 s each on 16 vCPUs (AMD EPYC, Intel Xeon)."]}